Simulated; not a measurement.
{"formula": "La7Al", "space_group": "Fm-3m", "property": "electric field gradients and quadrupole couplings", "method": {"name": "r²SCAN", "program": "dft", "known_error": "In our tests on 74 crystals, 83 quadrupole couplings of various elements lay typically 10% from the measured ones, and within 25% four times in five, though small ones can be far off."}, "notes": ["The gradients are for atoms at rest. Vzz is the tensor's principal value of largest size. A coupling is the size of eQVzz/h, for the isotope's tabulated quadrupole moment Q (Stone, IAEA, INDC(NDS)-0833, 2021). A site's number counts its element's sites in the structure's order."], "values": {"sites": {"La1": {"Vzz_1e21_V_per_m2": 0.0}, "La2": {"Vzz_1e21_V_per_m2": -9.6, "asymmetry": 0.08, "Vzz_axis": "along ⟨110⟩ (towards a neighbouring Al)", "isotope": "139La", "quadrupole_coupling_size_MHz": 47.8, "highest_NQR_line_MHz": 10.2}, "Al": {"Vzz_1e21_V_per_m2": 0.0}}}, "structure": {"cell": {"a": 10.198}, "sites": [["La", "4a", 0, 0, 0], ["La", "24d", 0, 0.25, 0.25], ["Al", "4b", 0.5, 0.5, 0.5]], "relaxed_in": "r²SCAN", "starting_structure": "a calculated one from the Alexandria database"}, "ground_state": {"method": "r²SCAN", "program": "dft", "energy_above_hull_meV_per_atom": 74, "magnetic_order": "none"}, "run_times": {"this_property": ["r²SCAN single point with electric field gradients, 2 runs (8 atoms): 12 s (9×9×9 k-mesh) and 20 s (12×12×12 k-mesh) on 4 vCPUs (AMD EPYC)."]}}